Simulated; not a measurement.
{"formula": "LiTl2MnBr5", "space_group": "Cmc2_1", "property": "orbital make-up of the electronic states", "method": {"name": "r²SCAN+U+rVV10 (U = 1.7 eV on Mn), with Löwdin's projections of the states", "program": "our DFT code", "known_error": "In our tests on eleven compounds of Cr to Ni, VASP's U, which acts on other orbitals than our DFT code's, gave the d states 1 to 9 points more of the valence edge, in one made the lowest empty state another band's, and moved the d states' centre up by up to 0.4 eV and the anion's p down by up to 0.6 in the five where those were compared, while another choice of orbitals often changes a share by 10 to 60% of itself."}, "notes": ["Our DFT code projects the states on free atoms' orbitals, made orthogonal by Löwdin's method, and our own script averages over energy, so counts and shares are approximate.", "A shell's centre is the mean energy of the middle 80% of its filled states, over all its element's atoms, and its marks are the means around their 10% and 90% points. Its count includes its share of the bonds, so a formally empty shell has one too.", "Energies are from the valence-band top, and states are counted down to −12 eV, or −17 for Tl 6s, Tl 6p and Br 4p. A shell may have gaps between its marks, so its centre is a mean and needn't be a level. Weight in a distant band can pull a mark far out, and the centre too.", "The U lowers the filled states of the shell that it acts on and raises the empty ones, so these figures depend on its size.", "The shares of the highest filled and the lowest empty state are means over any states that are degenerate with them. Those within 0.3 eV can differ, since a flatter band nearby can outweigh that state.", "The rest of the states lies in shells that aren't named, such as most elements' outer s, or in no orbital, as between the atoms. Most metals' empty p shells aren't projected on, so their neighbours' counts and shares take in part of that weight.", "These states are calculated without spin–orbit coupling, which would split Br 4p and Tl 6p.", "The remaining notes are on the crystal's structure and ground state.", "In our tests on five chlorides and bromides, the gap in r²SCAN with a U was up to 1.5 eV too narrow.", "With spin–orbit coupling a gap in r²SCAN+U+rVV10 is usually too narrow, so it needn't be nearer the real one than the gap without.", "r²SCAN+U+rVV10 can choose the wrong magnetic order, or give one to a crystal that really has none."], "caution": "The crystal's structure or ground state is in some doubt; see the notes after the results.", "values": {"filled_shells": {"Tl 6s": {"electrons_per_atom": 1.9, "centre_eV": -3.69, "lower_mark_eV": -5.2, "upper_mark_eV": -0.6}, "Tl 6p": {"electrons_per_atom": 0.8, "centre_eV": null, "lower_mark_eV": null, "upper_mark_eV": -1.3}, "Mn 3d": {"electrons_per_atom": 5.2, "centre_eV": -3.74, "lower_mark_eV": -4.5, "upper_mark_eV": -1.7}, "Br 4p": {"electrons_per_atom": 5.5, "centre_eV": -2.2, "lower_mark_eV": -4.0, "upper_mark_eV": -1.0}}, "shares_within_0.3_eV_of_the_valence_band_top_percent": {"Br 4p": 64, "Tl 6s": 30, "Mn 3d": 2, "Tl 6p": 2, "the rest": 1}, "shares_within_0.3_eV_of_the_conduction_band_bottom_percent": {"Tl 6p": 76, "Br 4p": 6, "Mn 3d": 5, "Tl 6s": 1, "the rest": 12}, "shares_of_the_highest_filled_state_percent": {"Br 4p": 64, "Tl 6s": 32, "Tl 6p": 2, "Mn 3d": 1, "the rest": 1}, "shares_of_the_lowest_empty_state_percent": {"Tl 6p": 80, "Br 4p": 6, "Mn 3d": 2, "the rest": 12}}, "structure": {"cell": {"a": 4.107, "b": 18.756, "c": 13.547}, "sites": [["Li", "4a", 0, 0.0597, 0], ["Tl", "4a", 0, 0.3692, 0.1355], ["Tl", "4a", 0, 0.3934, 0.7633], ["Mn", "4a", 0, 0.292, 0.425], ["Br", "4a", 0, -0.0024, 0.1581], ["Br", "4a", 0, 0.1519, 0.4448], ["Br", "4a", 0, 0.1913, 0.0613], ["Br", "4a", 0, 0.2175, 0.7928], ["Br", "4a", 0, 0.4362, 0.3971]], "relaxed_in": "r²SCAN+U+rVV10 (U = 1.7 eV on Mn)", "starting_structure": "a calculated one from the Alexandria database"}, "ground_state": {"method": "r²SCAN+U+rVV10", "program": "our DFT code", "energy_above_hull_meV_per_atom": 22, "magnetic_order": "antiferromagnetic", "kind_of_order_is_decided_in_this_method": false}, "notes_on_the_results": {"notes": ["Part of Tl 6p lies far down, among the s bands, which pull its lower mark down to −14.4 eV, and can pull its centre too, which comes out at −4.61 eV, so neither is given as a value.", "The remaining notes are on the crystal's structure and ground state.", "The magnetic order is undecided, since the lowest states are too close to rank with confidence."]}, "run_times": {"this_property": ["Our DFT code, r²SCAN+U+rVV10 single point with density of states (18 atoms, 108 k-points, 784-point k-mesh for the density of states, spin-polarised): 15 min on 16 vCPUs (Intel Xeon)."]}}